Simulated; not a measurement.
{"formula": "CrBr2", "space_group": "C2/m", "property": "electronic permittivity and Born charges", "method": {"name": "HSE06 perturbation theory, with the ions held, on the structure from r²SCAN+U+rVV10 (U = 1 eV on Cr), in its magnetic order and averaged over that order's domains", "program": "dft", "known_error": "In our tests of HSE06 on 15 magnetic insulators, beside four in which it gave no value or didn't finish, the electronic permittivity was typically 6% from the measured one, and no crystal's mean error was much over 10%, except in two compounds of Eu, whose values were 20 and 51% too high, but no tested crystal was made of layers or chains."}, "notes": ["The indices and the reflectance, at normal incidence, hold well below the gap and above the vibrations, and the polarisability is by Clausius and Mossotti's relation. A single permittivity is a mean over directions, and the single index and the reflectance follow from the mean electronic permittivity. The principal indices are listed lowest first, and the birefringence is their spread.", "Tensors have x along a and y in the plane of a and b, and a Born tensor is that of the atom at its site's listed position, with a row for each direction of the field.", "The structure's stability wasn't tested in HSE06.", "The remaining notes are on the crystal's structure and ground state.", "In our tests on five chlorides and bromides, the gap in r²SCAN with a U was up to 1.5 eV too narrow.", "r²SCAN+U+rVV10 can choose the wrong magnetic order, or give one to a crystal that really has none."], "caution": "The crystal's structure or ground state is in some doubt; see the notes after the results.", "values": {"electronic_permittivity": 3.76, "refractive_index": 1.94, "principal_refractive_indices": [1.811, 1.94, 2.056], "birefringence": 0.245, "reflectance_below_the_gap": 0.102, "electronic_polarisability_Å3_per_formula_unit": 9.16, "electronic_permittivity_tensor": [[3.72, 0, 0.14], [0, 4.23, 0], [0.14, 0, 3.32]], "born_charges_e": [{"site": "Cr", "mean": 1.84, "tensor": [[1.92, 0, 0.07], [0, 2.41, 0], [0.11, 0, 1.19]]}, {"site": "Br", "mean": -0.92, "tensor": [[-0.96, 0, -0.04], [0, -1.2, 0], [-0.05, 0, -0.59]]}]}, "structure": {"cell": {"a": 7.079, "b": 3.64, "c": 6.236, "beta": 94.62}, "sites": [["Cr", "2a", 0, 0, 0], ["Br", "4i", 0.3511, 0, 0.756]], "relaxed_in": "r²SCAN+U+rVV10 (U = 1 eV on Cr)", "starting_structure": "a calculated one from the Materials Project"}, "ground_state": {"method": "r²SCAN+U+rVV10", "program": "dft", "energy_above_hull_meV_per_atom": 0, "magnetic_order": "antiferromagnetic"}, "notes_on_the_results": {"notes": ["Light that passes straight through the layers has indices of 1.927 and 2.056, which differ by 0.129.", "The remaining notes are on the crystal's structure and ground state.", "The lowest calculated mixture of competing phases rests on the fitted energy of Cr, with which that metal's compounds are usually off by 0.1 eV for each of its atoms, and seldom by over 0.3. Alloys and other metal-rich compounds of Cr are left out in r²SCAN+U+rVV10, and one of them might lower the mixture.", "In its magnetic order, a distortion shifts atoms by up to 0.02 Å, which is averaged out in the structure that is given."]}, "run_times": {"this_property": ["HSE06 single point (12 atoms, 18 k-points, spin-polarised): 2.6 min on 16 vCPUs (AMD EPYC).", "HSE06 DFPT permittivity and Born charges with their ground state (12 atoms, 18 k-points, 32-point k-mesh for the field's response in a reduced basis, 2×2×2 k-mesh for the exact exchange in that response, spin-polarised): 1.8 h on 32 vCPUs (Intel Xeon).", "Together these used 57 vCPU-hours."]}}